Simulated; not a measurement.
{"formula": "(H3O)ClO4", "space_group": "P2_1/c", "property": "orbital make-up of the electronic states", "method": {"name": "r²SCAN+rVV10, with Löwdin's projections of the states", "program": "our DFT code", "known_error": "In our tests on 61 crystals, our DFT code and VASP agreed within 0.05 eV on a centre and 1 point on a share nine times in ten, but another choice of orbitals often changes a share by 10 to 60% of itself, and typically moves a centre by 0.1 eV, or by 0.3 for an early metal's d and 0.7 for a metal's p."}, "notes": ["Our DFT code projects the states on free atoms' orbitals, made orthogonal by Löwdin's method, and our own script averages over energy, so counts and shares are approximate.", "A shell's centre is the mean energy of the middle 80% of its filled states, over all its element's atoms, and its marks are the means around their 10% and 90% points. Its count includes its share of the bonds, so a formally empty shell has one too.", "What a shell has below the lowest energy that is counted, as in the 2s bands of N, O and F, is left out, so its count can be short.", "Energies are from the valence-band top, and states are counted down to −12 eV. A shell may have gaps between its marks, so its centre is a mean and needn't be a level. Weight in a distant band can pull a mark far out, and the centre too.", "The shares of the highest filled and the lowest empty state are means over any states that are degenerate with them. Those within 0.3 eV can differ, since a flatter band nearby can outweigh that state.", "The remaining notes are on the crystal's structure and ground state.", "In a crystal of molecules, the gap in r²SCAN+rVV10 was typically 35 to 45% narrower than by G₀W₀ in our tests."], "caution": "Some of these results are doubtful; see the notes after them.", "structure": {"cell": {"a": 5.27, "b": 9.154, "c": 8.422, "beta": 120.2}, "sites": [["H", "4e", 0.0632, 0.1024, 0.1752], ["H", "4e", 0.1048, 0.2253, 0.7374], ["H", "4e", 0.1697, 0.677, 0.2764], ["Cl", "4e", 0.4403, 0.0307, 0.7177], ["O", "4e", 0.0416, 0.695, 0.331], ["O", "4e", 0.243, 0.5515, 0.6898], ["O", "4e", 0.301, 0.0993, 0.5415], ["O", "4e", 0.3287, 0.0928, 0.8305], ["O", "4e", 0.3841, 0.6261, 0.2014]], "relaxed_in": "r²SCAN+rVV10", "starting_structure": "a calculated one from the Materials Project"}, "values": {"filled_shells": {"H 1s": {"electrons_per_atom": 0.4, "centre_eV": -8.23, "lower_mark_eV": -9.8, "upper_mark_eV": -5.9}, "Cl 3p": {"electrons_per_atom": 1.4, "centre_eV": -7.06, "lower_mark_eV": -8.3, "upper_mark_eV": -5.5}, "O 2p": {"electrons_per_atom": 4.7, "centre_eV": -3.27, "lower_mark_eV": -8.0, "upper_mark_eV": -0.2}}, "shares_within_0.3_eV_of_the_valence_band_top_percent": {"O 2p": 99, "the rest": 1}, "shares_within_0.3_eV_of_the_conduction_band_bottom_percent": {"H 1s": 32, "O 2p": 21, "the rest": 47}, "shares_of_the_highest_filled_state_percent": {"O 2p": 99, "the rest": 1}, "shares_of_the_lowest_empty_state_percent": {"H 1s": 34, "O 2p": 19, "the rest": 47}}, "ground_state": {"method": "r²SCAN+rVV10", "program": "our DFT code", "energy_above_hull_meV_per_atom": 63, "magnetic_order": "none"}, "notes_on_the_results": {"notes": ["The rest of the states lies in shells that aren't named, such as most elements' outer s, or in no orbital, as between the atoms. At the conduction-band bottom it is so large that the named shells are a poor description.", "The remaining notes are on the crystal's structure and ground state.", "Learned potentials relaxed some other structures of this formula and put them higher, and DFT didn't calculate them, so one may still be lower."]}, "run_times": {"this_property": ["Our DFT code, r²SCAN+rVV10 single point with density of states (36 atoms, 60 k-points, 528-point k-mesh for the density of states): 34 s on 16 vCPUs (AMD EPYC)."]}}